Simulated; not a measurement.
{"material": "amorphous Si₀.₇Hf₀.₃O₁.₇₁N₀.₁₉ on AlGaAs₂", "family": "amorphous insulators on silicon, germanium and other cubic channels", "design": {"channel": "AlGaAs2", "host": "Si", "guest": "Hf", "share": 0.3, "nitrogen": 0.1}, "what": "one periodic stack of amorphous Si₀.₇Hf₀.₃O₁.₇₁N₀.₁₉ and AlGaAs₂(001), with two interfaces", "formula": "Al24Ga24Hf15As40N10O97Si35", "method": "A stack is periodic, with two abrupt interfaces on AlGaAs₂(001), and has no native oxide, interlayer, hydrogen or fixed charge. Both of the channel's faces end in Al and Ga. The insulator has just enough extra anions to take the electrons of the faces' cut bonds. The channel is an unstrained, ordered cell of eight atoms, and not a random alloy. The insulator was melted and quenched between the faces by the learned potential PET-MAD, with every mass set to 25 u, under restraints that keep the channel whole, its back bonds free of anions, the anions apart and the film unpolarised. Then r²SCAN relaxed it for up to about eight steps at one k-point, with the channel's inner planes held, and lined up the two sides by the potentials at their atoms. The insulator's edges are medians over 6 cells of the glass alone, which PET-MAD quenched and r²SCAN relaxed. They are from PBE0 with 1/ε∞ of exact exchange, in one snapshot of PET-MAD's zero-point and 300 K vibrations. The channel's edges are HSE06's at r²SCAN's lattice, with the valence edge raised as spin–orbit coupling raises r²SCAN's. The code is our DFT code, but for the channel's lattice and spin–orbit shift and the glass's ε∞, which are VASP's.", "check_against_measurements": {"summary": "This method failed its check, against internal photoemission from one group on 12 channels and photoemission from seven groups on silicon. Between channels, a change in the insulator's conduction edge over the channel's valence edge was 0.68 eV off (root mean square), where 0.5 was allowed and predicting no change gives 0.70. A change of insulator was 0.69 eV off for electrons, against 0.64, and 0.87 for holes, against 0.92. Without silica, both were about twice as far off as predicting no change. Against internal photoemission, the conduction edges of insulators other than silica lay 0.5 eV too low on silicon, on average, and 0.5 eV too high on germanium. Barriers for holes were 0.7 eV too high on average, and Al₂O₃'s and HfO₂'s on silicon 0.9 to 2.3 eV too high. Nine of the alloy channels weren't compared, SiGe among them. The channel's gap, which the barrier for electrons subtracts, is unchecked, as are the density, the permittivity and the bonds.", "properties": {}}, "caveats": ["The potential feels no long-range field, and it sets where the ions near the interface end up, and so the interface's dipole. Melting eight pairs again in r²SCAN moved their mean barriers by up to 0.7 eV, and the standard errors leave that out.", "A stack has a gap if r²SCAN gives it over 0.3 eV at its one k-point. The others are averaged in, and the mean is unsound if they are the majority.", "By our own rule, a cell is partly crystallised if its cations' strongest Bragg peak is over half a perfect crystal's. Glassy ones have 0.15 to 0.4 of it, and some lie between.", "The hybrid's gaps of these glasses can miss those of real films by about 2 eV either way. Silica's is 9.9 eV against a measured 8.9 (Afanas'ev and Stesmans, 2000)."], "this_stack": {"electron_barrier_ev": 2.148, "hole_barrier_ev": 3.708, "r2scan_gap_at_one_k_point_ev": 1.892}, "mean_of_all_stacks": {"electron_barrier_ev": 2.108, "hole_barrier_ev": 3.747, "percent_with_a_gap": 100.0}, "partly_crystallised": false, "strongest_bragg_peak_of_the_cations": 0.177, "mean_atom_of_the_channel_faces": {"bonds_to_insulator_anions": 1.875, "bonds_to_insulator_cations": 0.0, "bonds_along_the_face": 0.0, "share_with_under_four_bonds": 0.188}, "largest_force_left_ev_angstrom": 0.135, "quench_ps": 13.8, "structure_from_learned_potential": {"lattice_angstrom": [[11.347, 0.0, 0.0], [0.0, 11.347, 0.0], [0.0, 0.0, 32.859]], "sites_fractional": [["Al", 0.9716, 0.9644, 0.4471], ["Ga", 0.2505, 0.2765, 0.4083], ["Al", 0.0174, 0.54, 0.4218], ["Ga", 0.2337, 0.727, 0.4233], ["Al", 0.5143, 0.0162, 0.4351], ["Ga", 0.7317, 0.2165, 0.436], ["Al", 0.539, 0.5005, 0.4484], ["Ga", 0.705, 0.7175, 0.4251], ["As", 0.108, 0.393, 0.376], ["As", 0.3762, 0.122, 0.3868], ["As", 0.1204, 0.8815, 0.3888], ["As", 0.3871, 0.6072, 0.3934], ["As", 0.6289, 0.3729, 0.3942], ["As", 0.8829, 0.1139, 0.3958], ["As", 0.6151, 0.8773, 0.3881], ["As", 0.8657, 0.6382, 0.3842], ["Al", 0.9906, 0.2408, 0.3449], ["Ga", 0.2467, 0.9977, 0.3448], ["Al", 0.0032, 0.7583, 0.3442], ["Ga", 0.2601, 0.5074, 0.3428], ["Al", 0.5044, 0.2542, 0.3468], ["Ga", 0.754, 0.9983, 0.3477], ["Al", 0.4941, 0.744, 0.3464], ["Ga", 0.7456, 0.4952, 0.3462], ["As", 0.1246, 0.125, 0.3022], ["As", 0.3754, 0.375, 0.3022], ["As", 0.1246, 0.625, 0.3022], ["As", 0.3754, 0.875, 0.3022], ["As", 0.6246, 0.125, 0.3022], ["As", 0.8754, 0.375, 0.3022], ["As", 0.6246, 0.625, 0.3022], ["As", 0.8754, 0.875, 0.3022], ["Al", 0.0, 0.0, 0.259], ["Ga", 0.25, 0.25, 0.259], ["Al", 0.0, 0.5, 0.259], ["Ga", 0.25, 0.75, 0.259], ["Al", 0.5, 0.0, 0.259], ["Ga", 0.75, 0.25, 0.259], ["Al", 0.5, 0.5, 0.259], ["Ga", 0.75, 0.75, 0.259], ["As", 0.1246, 0.375, 0.2158], ["As", 0.3754, 0.125, 0.2158], ["As", 0.1246, 0.875, 0.2158], ["As", 0.3754, 0.625, 0.2158], ["As", 0.6246, 0.375, 0.2158], ["As", 0.8754, 0.125, 0.2158], ["As", 0.6246, 0.875, 0.2158], ["As", 0.8754, 0.625, 0.2158], ["Al", 0.0, 0.25, 0.1727], ["Ga", 0.25, 0.0, 0.1727], ["Al", 0.0, 0.75, 0.1727], ["Ga", 0.25, 0.5, 0.1727], ["Al", 0.5, 0.25, 0.1727], ["Ga", 0.75, 0.0, 0.1727], ["Al", 0.5, 0.75, 0.1727], ["Ga", 0.75, 0.5, 0.1727], ["As", 0.1246, 0.125, 0.1295], ["As", 0.3754, 0.375, 0.1295], ["As", 0.1246, 0.625, 0.1295], ["As", 0.3754, 0.875, 0.1295], ["As", 0.6246, 0.125, 0.1295], ["As", 0.8754, 0.375, 0.1295], ["As", 0.6246, 0.625, 0.1295], ["As", 0.8754, 0.875, 0.1295], ["Al", 0.0045, 0.9987, 0.0874], ["Ga", 0.2501, 0.2526, 0.0821], ["Al", 0.0014, 0.4947, 0.0845], ["Ga", 0.2498, 0.756, 0.0861], ["Al", 0.4962, 0.0061, 0.0841], ["Ga", 0.7519, 0.2506, 0.0853], ["Al", 0.4982, 0.4995, 0.0883], ["Ga", 0.7501, 0.7535, 0.0865], ["As", 0.1167, 0.3685, 0.0355], ["As", 0.3859, 0.1394, 0.0359], ["As", 0.1309, 0.8865, 0.0416], ["As", 0.381, 0.6301, 0.0473], ["As", 0.6194, 0.3769, 0.0437], ["As", 0.8909, 0.1288, 0.0447], ["As", 0.6241, 0.8793, 0.0435], ["As", 0.8855, 0.6331, 0.0439], ["Al", 0.0078, 0.2177, 0.987], ["Ga", 0.2324, 0.0342, 0.9975], ["Al", 0.0088, 0.76, 0.9975], ["Ga", 0.2355, 0.5295, 0.0072], ["Al", 0.515, 0.2703, 0.9879], ["Ga", 0.784, 0.9786, 0.0085], ["Al", 0.5182, 0.7342, 0.0008], ["Ga", 0.7155, 0.5453, 0.015], ["O", 0.7985, 0.7417, 0.91], ["Si", 0.3561, 0.1497, 0.5345], ["O", 0.659, 0.463, 0.6224], ["O", 0.4274, 0.5543, 0.6827], ["Si", 0.0204, 0.6748, 0.8113], ["Hf", 0.5625, 0.5809, 0.7289], ["O", 0.8473, 0.2259, 0.5634], ["O", 0.2451, 0.6448, 0.6391], ["O", 0.2992, 0.5448, 0.9521], ["O", 0.928, 0.7628, 0.5323], ["N", 0.2858, 0.2984, 0.7235], ["Si", 0.0603, 0.1719, 0.8497], ["O", 0.4734, 0.9489, 0.6367], ["N", 0.2223, 0.9414, 0.628], ["O", 0.3311, 0.3414, 0.6384], ["Si", 0.6561, 0.5911, 0.5996], ["N", 0.1367, 0.2684, 0.879], ["Hf", 0.2283, 0.1269, 0.9043], ["Si", 0.9916, 0.441, 0.5024], ["Si", 0.8014, 0.1271, 0.8602], ["O", 0.4387, 0.9271, 0.4681], ["Hf", 0.8841, 0.882, 0.9256], ["N", 0.1518, 0.044, 0.8529], ["O", 0.4298, 0.8134, 0.9692], ["Si", 0.5974, 0.9515, 0.6635], ["O", 0.4518, 0.3816, 0.578], ["Hf", 0.4062, 0.3032, 0.8456], ["O", 0.8701, 0.434, 0.5306], ["O", 0.1258, 0.6444, 0.99], ["O", 0.7526, 0.9923, 0.8654], ["Si", 0.5721, 0.7087, 0.8164], ["Hf", 0.4877, 0.4649, 0.6353], ["O", 0.5009, 0.2896, 0.6799], ["O", 0.5017, 0.431, 0.4935], ["O", 0.2694, 0.3722, 0.7995], ["O", 0.7946, 0.2636, 0.4848], ["Si", 0.7606, 0.1771, 0.9439], ["Si", 0.4765, 0.0874, 0.7795], ["N", 0.1119, 0.7449, 0.6945], ["O", 0.683, 0.7613, 0.8451], ["O", 0.4786, 0.9235, 0.9007], ["O", 0.5577, 0.0665, 0.8184], ["O", 0.9508, 0.4522, 0.4569], ["O", 0.2851, 0.7835, 0.9076], ["Si", 0.793, 0.3742, 0.7194], ["O", 0.4964, 0.8271, 0.8174], ["N", 0.7228, 0.8813, 0.6462], ["O", 0.0372, 0.5656, 0.5234], ["O", 0.7849, 0.0315, 0.9508], ["Hf", 0.1604, 0.4401, 0.8563], ["O", 0.7148, 0.8011, 0.5057], ["Si", 0.9325, 0.1664, 0.597], ["O", 0.9067, 0.4717, 0.6071], ["O", 0.2986, 0.3657, 0.5316], ["O", 0.418, 0.347, 0.9569], ["O", 0.7706, 0.6691, 0.6172], ["O", 0.6237, 0.6368, 0.9852], ["O", 0.1291, 0.1373, 0.965], ["Si", 0.9821, 0.7638, 0.7198], ["Si", 0.4374, 0.8694, 0.7289], ["O", 0.7185, 0.5481, 0.8723], ["O", 0.0797, 0.3308, 0.5086], ["Si", 0.8334, 0.9374, 0.6147], ["O", 0.7338, 0.2007, 0.8956], ["Si", 0.354, 0.2578, 0.6794], ["Si", 0.9643, 0.3985, 0.6444], ["O", 0.1006, 0.5494, 0.8971], ["Hf", 0.1102, 0.7961, 0.6359], ["O", 0.0998, 0.6483, 0.4466], ["N", 0.3282, 0.43, 0.88], ["O", 0.5639, 0.8972, 0.7081], ["O", 0.6561, 0.3469, 0.5445], ["O", 0.546, 0.1544, 0.7431], ["O", 0.8995, 0.6688, 0.8392], ["O", 0.334, 0.8846, 0.6941], ["O", 0.0745, 0.8906, 0.4763], ["O", 0.035, 0.0909, 0.5747], ["O", 0.2563, 0.3617, 0.4544], ["Si", 0.0013, 0.0108, 0.753], ["Hf", 0.206, 0.1976, 0.77], ["Si", 0.6306, 0.6868, 0.5116], ["O", 0.8629, 0.343, 0.7608], ["Si", 0.1558, 0.546, 0.6201], ["O", 0.9793, 0.7021, 0.7642], ["O", 0.9541, 0.8617, 0.6218], ["O", 0.2175, 0.4584, 0.5888], ["O", 0.6953, 0.473, 0.7252], ["Hf", 0.1922, 0.0202, 0.5747], ["O", 0.0314, 0.7834, 0.943], ["O", 0.2731, 0.7424, 0.4801], ["O", 0.9866, 0.2658, 0.6275], ["O", 0.9908, 0.966, 0.7998], ["O", 0.3408, 0.1165, 0.6716], ["O", 0.4807, 0.2104, 0.5243], ["O", 0.5621, 0.3751, 0.8525], ["Si", 0.6002, 0.197, 0.7002], ["Si", 0.3901, 0.4573, 0.9266], ["O", 0.1348, 0.0594, 0.744], ["O", 0.8543, 0.0754, 0.624], ["O", 0.9789, 0.9046, 0.8779], ["O", 0.5184, 0.5179, 0.9156], ["O", 0.9082, 0.1184, 0.7468], ["O", 0.4148, 0.7301, 0.7377], ["O", 0.1968, 0.8453, 0.547], ["O", 0.7988, 0.1839, 0.8148], ["Si", 0.8306, 0.8702, 0.5223], ["O", 0.6124, 0.1198, 0.448], ["Hf", 0.3766, 0.8442, 0.5136], ["O", 0.2926, 0.9892, 0.9443], ["O", 0.5039, 0.7322, 0.5274], ["O", 0.4119, 0.9713, 0.7616], ["Si", 0.3415, 0.9787, 0.6558], ["O", 0.6405, 0.2072, 0.9676], ["O", 0.0885, 0.4669, 0.6537], ["O", 0.8003, 0.9288, 0.566], ["O", 0.0903, 0.5529, 0.8143], ["O", 0.6399, 0.6767, 0.6826], ["O", 0.0621, 0.6441, 0.5992], ["N", 0.6322, 0.6238, 0.4645], ["O", 0.518, 0.6173, 0.6043], ["O", 0.6204, 0.0907, 0.6688], ["O", 0.725, 0.2579, 0.7034], ["O", 0.1039, 0.7867, 0.8272], ["Hf", 0.1033, 0.7477, 0.5048], ["Si", 0.0649, 0.9219, 0.8398], ["Si", 0.9016, 0.2207, 0.782], ["Si", 0.3172, 0.4231, 0.7539], ["O", 0.6991, 0.6077, 0.5504], ["O", 0.8894, 0.4066, 0.6851], ["Si", 0.3745, 0.8738, 0.9299], ["O", 0.6269, 0.6738, 0.7738], ["O", 0.8854, 0.8628, 0.9888], ["O", 0.8718, 0.7205, 0.6903], ["Si", 0.5176, 0.3478, 0.5325], ["Hf", 0.2784, 0.6605, 0.7022], ["O", 0.237, 0.5327, 0.7376], ["Si", 0.3025, 0.3389, 0.5833], ["Si", 0.58, 0.5064, 0.8711], ["O", 0.8621, 0.9554, 0.4847], ["O", 0.3685, 0.1707, 0.7961], ["Si", 0.7861, 0.3091, 0.5301], ["O", 0.3816, 0.1771, 0.885], ["O", 0.4528, 0.4611, 0.7581], ["O", 0.5149, 0.5992, 0.8401], ["Si", 0.753, 0.7379, 0.6637], ["N", 0.0428, 0.2293, 0.8017], ["O", 0.8814, 0.243, 0.958], ["O", 0.9618, 0.9059, 0.7231], ["Hf", 0.1673, 0.6718, 0.93], ["Si", 0.784, 0.6746, 0.8672], ["O", 0.9387, 0.135, 0.8724], ["Hf", 0.9058, 0.5964, 0.5675], ["O", 0.2555, 0.1667, 0.4978], ["Si", 0.2183, 0.3077, 0.4973], ["Hf", 0.5863, 0.9325, 0.8552], ["N", 0.2844, 0.1875, 0.5788], ["O", 0.3598, 0.0071, 0.5417]]}, "structure_after_r2scan": {"lattice_angstrom": [[11.347, 0.0, 0.0], [0.0, 11.347, 0.0], [0.0, 0.0, 32.859]], "sites_fractional": [["Al", 0.9667, 0.9594, 0.4475], ["Ga", 0.2468, 0.2735, 0.4087], ["Al", 0.0132, 0.5344, 0.4218], ["Ga", 0.2293, 0.7225, 0.4243], ["Al", 0.5101, 0.0111, 0.4356], ["Ga", 0.7248, 0.2113, 0.4358], ["Al", 0.5301, 0.4935, 0.4488], ["Ga", 0.7005, 0.7136, 0.4274], ["As", 0.1065, 0.39, 0.3757], ["As", 0.3735, 0.1198, 0.3879], ["As", 0.1181, 0.8786, 0.39], ["As", 0.3835, 0.6051, 0.3942], ["As", 0.6254, 0.3693, 0.3948], ["As", 0.8794, 0.1105, 0.3967], ["As", 0.6136, 0.8737, 0.3892], ["As", 0.8621, 0.6371, 0.3854], ["Al", 0.9874, 0.2372, 0.3451], ["Ga", 0.2446, 0.9963, 0.345], ["Al", 0.0006, 0.7559, 0.3445], ["Ga", 0.2586, 0.506, 0.3428], ["Al", 0.5019, 0.2522, 0.3469], ["Ga", 0.7519, 0.9956, 0.3478], ["Al", 0.4925, 0.742, 0.3466], ["Ga", 0.743, 0.4931, 0.3465], ["As", 0.1246, 0.125, 0.3022], ["As", 0.3754, 0.375, 0.3022], ["As", 0.1246, 0.625, 0.3022], ["As", 0.3754, 0.875, 0.3022], ["As", 0.6246, 0.125, 0.3022], ["As", 0.8754, 0.375, 0.3022], ["As", 0.6246, 0.625, 0.3022], ["As", 0.8754, 0.875, 0.3022], ["Al", 0.0, 0.0, 0.259], ["Ga", 0.25, 0.25, 0.259], ["Al", 0.0, 0.5, 0.259], ["Ga", 0.25, 0.75, 0.259], ["Al", 0.5, 0.0, 0.259], ["Ga", 0.75, 0.25, 0.259], ["Al", 0.5, 0.5, 0.259], ["Ga", 0.75, 0.75, 0.259], ["As", 0.1246, 0.375, 0.2158], ["As", 0.3754, 0.125, 0.2158], ["As", 0.1246, 0.875, 0.2158], ["As", 0.3754, 0.625, 0.2158], ["As", 0.6246, 0.375, 0.2158], ["As", 0.8754, 0.125, 0.2158], ["As", 0.6246, 0.875, 0.2158], ["As", 0.8754, 0.625, 0.2158], ["Al", 0.0, 0.25, 0.1727], ["Ga", 0.25, 0.0, 0.1727], ["Al", 0.0, 0.75, 0.1727], ["Ga", 0.25, 0.5, 0.1727], ["Al", 0.5, 0.25, 0.1727], ["Ga", 0.75, 0.0, 0.1727], ["Al", 0.5, 0.75, 0.1727], ["Ga", 0.75, 0.5, 0.1727], ["As", 0.1246, 0.125, 0.1295], ["As", 0.3754, 0.375, 0.1295], ["As", 0.1246, 0.625, 0.1295], ["As", 0.3754, 0.875, 0.1295], ["As", 0.6246, 0.125, 0.1295], ["As", 0.8754, 0.375, 0.1295], ["As", 0.6246, 0.625, 0.1295], ["As", 0.8754, 0.875, 0.1295], ["Al", 0.0057, 0.9973, 0.0873], ["Ga", 0.2509, 0.2509, 0.0827], ["Al", 0.0029, 0.4926, 0.0847], ["Ga", 0.2511, 0.7547, 0.0866], ["Al", 0.497, 0.0046, 0.0844], ["Ga", 0.7517, 0.2502, 0.0858], ["Al", 0.4999, 0.4983, 0.0881], ["Ga", 0.7515, 0.7512, 0.087], ["As", 0.1169, 0.3647, 0.0359], ["As", 0.3856, 0.1372, 0.0364], ["As", 0.1338, 0.8848, 0.0417], ["As", 0.3825, 0.6295, 0.0476], ["As", 0.6201, 0.3745, 0.0434], ["As", 0.8898, 0.1277, 0.0454], ["As", 0.6253, 0.8765, 0.0444], ["As", 0.886, 0.6298, 0.0445], ["Al", 0.0056, 0.2151, 0.9879], ["Ga", 0.232, 0.0335, 0.9979], ["Al", 0.0114, 0.7552, 0.9993], ["Ga", 0.238, 0.5248, 0.0089], ["Al", 0.5141, 0.2645, 0.9891], ["Ga", 0.7852, 0.975, 0.01], ["Al", 0.5187, 0.7344, 0.0017], ["Ga", 0.7161, 0.543, 0.0149], ["O", 0.7954, 0.7359, 0.9111], ["Si", 0.3437, 0.1423, 0.5346], ["O", 0.6458, 0.4568, 0.6236], ["O", 0.4141, 0.5478, 0.683], ["Si", 0.0156, 0.6748, 0.8123], ["Hf", 0.5504, 0.5761, 0.7294], ["O", 0.8367, 0.2197, 0.5637], ["O", 0.2308, 0.6381, 0.6395], ["O", 0.3011, 0.5392, 0.9534], ["O", 0.9212, 0.7566, 0.5333], ["N", 0.2732, 0.2951, 0.7241], ["Si", 0.051, 0.1726, 0.8506], ["O", 0.4602, 0.9422, 0.6376], ["N", 0.2094, 0.9359, 0.6287], ["O", 0.3189, 0.333, 0.6389], ["Si", 0.6453, 0.585, 0.6007], ["N", 0.1301, 0.2666, 0.8799], ["Hf", 0.2229, 0.1256, 0.9046], ["Si", 0.9801, 0.4327, 0.5019], ["Si", 0.7921, 0.1293, 0.8611], ["O", 0.4361, 0.9208, 0.4691], ["Hf", 0.8842, 0.873, 0.9284], ["N", 0.1423, 0.0449, 0.853], ["O", 0.4296, 0.8177, 0.9713], ["Si", 0.5845, 0.9463, 0.6641], ["O", 0.44, 0.3731, 0.5782], ["Hf", 0.4001, 0.3004, 0.8447], ["O", 0.858, 0.427, 0.5299], ["O", 0.1289, 0.6408, 0.9923], ["O", 0.743, 0.995, 0.8631], ["Si", 0.5664, 0.7034, 0.8176], ["Hf", 0.4739, 0.4583, 0.6351], ["O", 0.488, 0.2843, 0.6811], ["O", 0.4906, 0.4234, 0.494], ["O", 0.2597, 0.3696, 0.8001], ["O", 0.7868, 0.2553, 0.4852], ["Si", 0.7585, 0.1704, 0.9456], ["Si", 0.4595, 0.0803, 0.7798], ["N", 0.0982, 0.74, 0.6939], ["O", 0.6781, 0.7575, 0.8458], ["O", 0.4774, 0.9208, 0.9014], ["O", 0.5424, 0.0634, 0.8185], ["O", 0.9433, 0.4461, 0.4561], ["O", 0.2846, 0.7802, 0.9101], ["Si", 0.7792, 0.3685, 0.7195], ["O", 0.4913, 0.8221, 0.8174], ["N", 0.7103, 0.8763, 0.6471], ["O", 0.0263, 0.5561, 0.5236], ["O", 0.786, 0.0251, 0.9515], ["Hf", 0.1555, 0.438, 0.8578], ["O", 0.7116, 0.7912, 0.5042], ["Si", 0.9207, 0.159, 0.5972], ["O", 0.892, 0.4651, 0.6066], ["O", 0.2836, 0.3576, 0.5325], ["O", 0.4156, 0.3385, 0.9576], ["O", 0.7582, 0.6629, 0.6191], ["O", 0.6238, 0.6363, 0.9863], ["O", 0.1276, 0.1358, 0.966], ["Si", 0.9706, 0.7609, 0.7206], ["Si", 0.4252, 0.8629, 0.7295], ["O", 0.7149, 0.5436, 0.8724], ["O", 0.0666, 0.3214, 0.5088], ["Si", 0.8205, 0.9302, 0.615], ["O", 0.7267, 0.1986, 0.898], ["Si", 0.3413, 0.2517, 0.6802], ["Si", 0.9492, 0.3917, 0.6437], ["O", 0.0992, 0.5441, 0.8998], ["Hf", 0.098, 0.7895, 0.6353], ["O", 0.0958, 0.6414, 0.4477], ["N", 0.3248, 0.4252, 0.8806], ["O", 0.5512, 0.8936, 0.7092], ["O", 0.6452, 0.3385, 0.5452], ["O", 0.5274, 0.1456, 0.743], ["O", 0.895, 0.6676, 0.8402], ["O", 0.3214, 0.8776, 0.6948], ["O", 0.0677, 0.8832, 0.4772], ["O", 0.0243, 0.0826, 0.5759], ["O", 0.2461, 0.3565, 0.4555], ["Si", 0.9864, 0.0084, 0.7549], ["Hf", 0.1913, 0.1961, 0.7709], ["Si", 0.6237, 0.6797, 0.5119], ["O", 0.8526, 0.3438, 0.7607], ["Si", 0.1419, 0.5392, 0.6203], ["O", 0.9735, 0.6997, 0.7652], ["O", 0.9409, 0.8547, 0.6233], ["O", 0.2071, 0.4509, 0.5903], ["O", 0.6815, 0.4676, 0.7241], ["Hf", 0.1813, 0.0109, 0.5745], ["O", 0.0313, 0.7755, 0.9445], ["O", 0.2684, 0.7371, 0.4812], ["O", 0.9745, 0.2587, 0.6278], ["O", 0.9766, 0.9649, 0.8018], ["O", 0.328, 0.1098, 0.6733], ["O", 0.4686, 0.2026, 0.5247], ["O", 0.5565, 0.3706, 0.852], ["Si", 0.5858, 0.1904, 0.7009], ["Si", 0.3889, 0.4496, 0.9273], ["O", 0.1199, 0.058, 0.7459], ["O", 0.8414, 0.0685, 0.624], ["O", 0.9731, 0.905, 0.8802], ["O", 0.5187, 0.5074, 0.9168], ["O", 0.8935, 0.1164, 0.7494], ["O", 0.4045, 0.7235, 0.7383], ["O", 0.1872, 0.8357, 0.5488], ["O", 0.7875, 0.1925, 0.8167], ["Si", 0.824, 0.8629, 0.5224], ["O", 0.607, 0.1147, 0.4497], ["Hf", 0.3721, 0.8383, 0.514], ["O", 0.2916, 0.9893, 0.9444], ["O", 0.5006, 0.7292, 0.5293], ["O", 0.3965, 0.9621, 0.763], ["Si", 0.3281, 0.9727, 0.6565], ["O", 0.6401, 0.197, 0.9709], ["O", 0.0727, 0.4609, 0.6537], ["O", 0.7883, 0.9188, 0.5663], ["O", 0.0876, 0.5544, 0.8165], ["O", 0.6258, 0.6744, 0.6839], ["O", 0.0485, 0.6358, 0.5991], ["N", 0.6233, 0.6157, 0.4653], ["O", 0.5067, 0.6114, 0.6052], ["O", 0.6073, 0.0858, 0.6691], ["O", 0.7105, 0.2494, 0.707], ["O", 0.0966, 0.7884, 0.828], ["Hf", 0.0971, 0.7398, 0.5048], ["Si", 0.0553, 0.9226, 0.841], ["Si", 0.8899, 0.2228, 0.7832], ["Si", 0.3057, 0.4197, 0.7541], ["O", 0.6911, 0.6021, 0.5516], ["O", 0.8726, 0.3971, 0.684], ["Si", 0.3738, 0.8731, 0.9312], ["O", 0.6179, 0.663, 0.7751], ["O", 0.8877, 0.8584, 0.9914], ["O", 0.8568, 0.7174, 0.6928], ["Si", 0.507, 0.3396, 0.5326], ["Hf", 0.2671, 0.6566, 0.7022], ["O", 0.2263, 0.5306, 0.7383], ["Si", 0.2902, 0.33, 0.5837], ["Si", 0.5767, 0.5006, 0.8716], ["O", 0.8574, 0.9499, 0.4856], ["O", 0.3525, 0.1643, 0.7964], ["Si", 0.7751, 0.3015, 0.5301], ["O", 0.3752, 0.1746, 0.8841], ["O", 0.4414, 0.4562, 0.759], ["O", 0.5087, 0.5971, 0.8429], ["Si", 0.74, 0.7331, 0.6649], ["N", 0.0308, 0.2318, 0.8029], ["O", 0.8785, 0.2389, 0.9591], ["O", 0.9494, 0.9028, 0.7251], ["Hf", 0.1693, 0.6656, 0.9323], ["Si", 0.7791, 0.6715, 0.8679], ["O", 0.9298, 0.1363, 0.8733], ["Hf", 0.8944, 0.5888, 0.5664], ["O", 0.2429, 0.1595, 0.4981], ["Si", 0.2055, 0.3005, 0.4975], ["Hf", 0.5799, 0.93, 0.8546], ["N", 0.2734, 0.1786, 0.5793], ["O", 0.3476, 0.0, 0.5418]]}, "definitions": "The barrier for holes is the channel's valence edge less the insulator's, and that for electrons is the insulator's conduction edge less the channel's. By our own rule, the glass's valence edge passes over one filled level for every 20 anions, which in oxides usually puts it 0.2 to 0.7 eV under the highest, and with nitrogen can put it further. Its conduction edge passes over up to as many empty levels that are spread over fewer than ten atoms.", "run_times": ["r²SCAN and HSE06 on the channel's crystal in our DFT code (8 atoms): 41 s on 16 vCPUs (AMD EPYC).", "melt, quench and vibrations of the glass with PET-MAD, 6 runs (116 atoms): 943 to 2,788 s each on 4 vCPUs (AMD EPYC, Intel Xeon).", "r²SCAN relaxation of the glass in our DFT code, 6 runs (116 atoms): 164 to 532 s each on 16 vCPUs (AMD EPYC, Intel Xeon).", "levels of the glass in our DFT code, once with HSE06 and twice with dielectric-dependent PBE0, 6 runs (116 atoms): 365 to 622 s each on 16 vCPUs (AMD EPYC, Intel Xeon).", "melt and quench of the insulator on the channel with PET-MAD, 10 runs (245 atoms): 587 to 1,393 s each on 16 vCPUs (AMD EPYC, Intel Xeon).", "r²SCAN relaxation of the stack in our DFT code, 10 runs (245 atoms): 285 to 604 s each on 16 vCPUs (Intel Xeon)."]}